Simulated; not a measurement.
{"formula": "KLiYCl5", "space_group": "C2/c", "property": "Bader charges", "method": {"name": "r²SCAN+rVV10, with Bader's analysis of the density", "program": "our DFT code", "known_error": "In our tests on over 100 crystals, our DFT code's and VASP's mean charges of an element differed by 0.01 e in the median, and by about 0.3 e at most, in perchlorates, where our DFT code's match a calculation with all the electrons."}, "notes": ["A Bader charge is not an oxidation state: in a salt it's usually smaller, and in an alloy it also counts how the atoms share the space.", "Our own script averages the atoms' charges, and gives any maximum of the density on a bond between two like atoms of a non-metal or metalloid to those atoms.", "The remaining notes are on the crystal's structure and ground state.", "The gap of a halide in r²SCAN+rVV10 is typically 25 to 35% too narrow, by our tests."], "structure": {"cell": {"a": 8.474, "b": 11.75, "c": 9.637, "beta": 111.37}, "sites": [["K", "4e", 0, 0.3573, 0.25], ["Li", "4e", 0, 0.687, 0.25], ["Y", "4a", 0, 0, 0], ["Cl", "4e", 0, 0.0918, 0.25], ["Cl", "8f", 0.1201, 0.198, 0.6177], ["Cl", "8f", 0.1863, 0.4313, 0.9414]], "relaxed_in": "r²SCAN+rVV10", "starting_structure": "a calculated one from the Alexandria database"}, "values": {"mean_charges_e": {"K": 0.88, "Li": 0.9, "Y": 2.19, "Cl": -0.8}, "mean_basin_volumes_Å3": {"K": 22.5, "Li": 3.7, "Y": 13.9, "Cl": 36.1}}, "ground_state": {"method": "r²SCAN+rVV10", "program": "our DFT code", "energy_above_hull_meV_per_atom": 38, "magnetic_order": "none"}, "run_times": {"this_property": ["Our DFT code, r²SCAN+rVV10 single point with Bader charges (16 atoms, 100 k-points): 14 s on 16 vCPUs (Intel Xeon)."]}}